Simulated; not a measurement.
{"formula": "NaHBrCl", "space_group": "Cm", "property": "spin–orbit splittings at the band edges", "method": {"name": "r²SCAN with spin–orbit coupling", "program": "dft", "known_error": "In our tests on 11 semiconductors with no atom heavier than tellurium, r²SCAN's split-off energies were typically 5% under the measured ones (in Carrier and Wei, arXiv:cond-mat/0403409), while its gaps are usually too narrow, and its spin splittings have had only one test against measurement (Sakano et al., arXiv:1205.3005)."}, "notes": ["The bands, and so the gap, were made self-consistent with spin–orbit coupling, with no atom moved.", "Coordinates of k are in the reciprocal axes of the conventional cell.", "The remaining notes are on the crystal's structure and ground state.", "The gap of a halide in r²SCAN+rVV10 is typically 25 to 35% too narrow, by our tests."], "caution": "Some of these results are doubtful; see the notes after them.", "values": {"r²SCAN_gap_without_the_coupling_eV": 5.32, "r²SCAN_gap_with_the_coupling_eV": 5.2, "valence_top_at": "near k = (0.01, 0, 0.05)", "conduction_bottom_at": "Γ", "valence_spin_splitting_meV": 9, "valence_spin_splitting_coefficient_α_eV_Å": 0.11, "conduction_spin_splitting_meV": 0, "conduction_spin_splitting_coefficient_α_eV_Å": "under 0.05"}, "structure": {"cell": {"a": 6.99, "b": 4.489, "c": 6.889, "beta": 122.17}, "sites": [["Na", "2a", 0, 0, 0], ["H", "2a", 0.5032, 0, 0.4706], ["Br", "2a", 0.5125, 0, 0.7439], ["Cl", "2a", 0.4807, 0, 0.2511]], "relaxed_in": "r²SCAN+rVV10", "starting_structure": "a calculated one from the Alexandria database"}, "ground_state": {"method": "r²SCAN+rVV10", "program": "dft", "energy_above_hull_meV_per_atom": 41, "magnetic_order": "none"}, "notes_on_the_results": {"notes": ["Without the coupling, the valence edge at Γ has three levels within 310 meV. With it, the second pair of levels there lies 188 meV lower than the first, and the third 597 meV lower. The closest fit to one threefold level has a split-off energy of 449 meV. That doesn't count as a value, since levels so far apart may be unrelated, and fit by chance.", "Without the coupling, the conduction edge isn't a threefold level that lies clear of the other bands, so it gets no split-off energy.", "Spins at the valence edge: the band's two branches lie 9.3 meV apart. The edge lies 0.053 Å⁻¹ from Γ, where time reversal makes them meet, and 2.9 meV higher than the band there. Near Γ they part by 2αk, with a linear coefficient α of 0.11 eV Å roughly along [1 0 3], 0.08 along [0 1 0], and next to nothing at right angles to both. The spins circle round the point at right angles to k, in Rashba's pattern. Their component along any one axis makes up at most 66% of their squared length, with each direction of k weighted by its splitting squared. Rashba's pattern makes up 93% of the spins' squared length, with the same weights.", "Spins at the conduction edge: the band's two branches lie within 1 meV of each other. Near Γ they have no splitting that is linear in k, or one with a coefficient under 0.05 eV Å. The fit gives about 0.028, which is too small to be resolved here.", "The remaining notes are on the crystal's structure and ground state.", "The crystal's relaxation moved far from the starting structure."]}, "run_times": {"this_property": ["r²SCAN single point, 2 runs (4 atoms): 7 s (100 k-points) and 14 s (486 k-points) on 4 vCPUs (Intel Xeon).", "r²SCAN single point with band energies, 2 runs (4 atoms, 100 k-points): 7 s (bands at 5 k-points) and 17 s (bands at 179 k-points) on 4 vCPUs (Intel Xeon).", "r²SCAN+SOC single point with band energies (4 atoms, 100 k-points, with a search for the band edges over many further k-points): 19 s on 16 vCPUs (Intel Xeon).", "Together these used 8.1 vCPU-minutes."]}}